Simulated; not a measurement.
{"formula": "LiNbO3", "space_group": "R3c", "property": "relaxed structure and ground state", "method": {"name": "r²SCAN+D4", "program": "dft", "in_general": "The crystal is relaxed with density functional theory in a plane-wave PAW code, using r²SCAN+D4, with spin. That is r²SCAN, a meta-GGA functional, with the D4 correction for dispersion forces. DFT starts from a learned potential's guess (PET-MAD or PET-OMat) where that lies near the starting structure, and from the starting structure too where the guess goes far. A few collinear magnetic orders are tried wherever a moment survives, and the relaxation keeps the starting symmetry unless such an order lowers it. All this is at 0 K, for perfectly ordered crystals, without zero-point energy, spin–orbit coupling or a Hubbard U. D4 adds an attraction between pairs of atoms, whose strength goes by their elements, their numbers of neighbours and their estimated charges, and a term for triples. For many elements the pairs' strength can change abruptly with the number of neighbours, which put steps of up to 40 meV per atom in the energies of their measured crystals as we scaled the cells. Such steps turned up with Be, Na, Mg, K, Ca, Cr, Mn, Fe, Co, Ni, Rb, Sr, Tc, Ru, Pd, In, Sn, Cs, Ba, Eu, Re, Os, Tl and Pb, though seldom with some of them. Smaller ones, of up to about 7 meV per atom, also turned up with some of the other elements, most often Mo and W."}, "structure": {"cell": {"a": 5.121, "c": 13.851}, "sites": [["Li", "6a", 0, 0, 0], ["Nb", "6a", 0, 0, 0.2181], ["O", "18b", 0.0434, 0.344, 0.2812]], "relaxed_in": "r²SCAN+D4", "starting_structure": "a measured one from the Crystallography Open Database", "before_relaxation": {"space_group": "R3c", "cell": {"a": 5.151, "c": 13.865}, "sites": [["Li", "6a", 0, 0, 0], ["Nb", "6a", 0, 0, 0.2171], ["O", "18b", 0.0478, 0.3428, 0.2812]]}}, "values": {"volume_Å3_per_atom": 10.49, "density_g_per_cm3": 4.68, "formation_energy_eV_per_atom": -2.838, "band_gap_eV": 4.01, "least_direct_gap_eV": 4.09, "magnetic_order": "none"}, "measured": ["Measured at 300 K: a = 5.151 Å and c = 13.865 Å (Boysen and Altorfer, Acta Crystallographica B, 1994; COD 2101175). The relaxed volume is 1.3% smaller. In the measured cell, the relaxed fractional coordinates put every atom within 0.03 Å of its measured place."], "notes_on_the_results": {"notes": ["Relaxed LiNbO₃: space group R3c, 10 atoms in the primitive cell, 10.49 Å³ per atom, 4.68 g/cm³", "Neighbours: Li has 6 O (3 at 2.04 and 3 at 2.24 Å) [LiO₆ octahedron, angles 75 to 108°]. Nb has 6 O (3 at 1.88 and 3 at 2.13 Å) [NbO₆ octahedron, uneven bonds, angles 80 to 100°]. O has 2 Nb at 1.88 and 2.13 Å and 2 Li at 2.04 and 2.24 Å. The shortest Li–Nb distance is 3.02 Å, Li–Li 3.75 Å and Nb–Nb 3.75 Å.", "Formation energy: −2.838 eV per atom, from bcc Li (space group Im-3m), bcc Nb (space group Im-3m) and O₂ molecules.", "Magnetism: no moments survive from a start with parallel spins.", "Band gap (r²SCAN+D4): 4.01 eV, indirect, from a point near k = (0, 0, 0.43) to a point near k = (0.24, 0.38, 1). The least direct gap is 4.09 eV, at Γ. Here k is in the reciprocal axes of the conventional cell."]}, "run_times": {"this_calculation": ["r²SCAN+D4 single point, 2 runs (10 atoms): 7 s (432 k-points) and 12 s (108 k-points, spin-polarised) on 4 vCPUs (AMD EPYC).", "r²SCAN+D4 relaxation (10 atoms, 108 k-points, 6 steps): 17 s on 4 vCPUs (AMD EPYC).", "r²SCAN+D4 single point with band energies, 2 runs (10 atoms, 108 k-points): 10 s (bands at 66 k-points) and 11 s (bands at 29 k-points) on 4 vCPUs.", "Together these used 3.8 vCPU-minutes."]}}